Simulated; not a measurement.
{"material": "amorphous Si₇₅Al₂₅ oxynitride with 49% N", "nominal_atomic_percent": {"Al": 9.98, "N": 29.45, "O": 30.65, "Si": 29.93}, "how_its_cells_were_made": "The learned potential PET-MAD-S 1.6 cooled 6 melts of about 101 atoms (starting temperature 3900 to 4300 K) at 85 to 95 K/ps, with its pressure corrected to DFT's, to 45% of their starting temperature, and then to 300 K in a few ps. VASP, in r²SCAN+rVV10 without spin, then relaxed each glass's atoms and volume at 0 K. Springs kept the hot anions from pairing. So fast a quench leaves more disorder than a real glass has, and the composition may really crystallise or unmix.", "cell": "Number 1 of 6. One cell's values scatter about the glass's.", "atoms_in_the_cell": {"Al": 10, "N": 30, "O": 32, "Si": 31}, "structure": {"method": "A learned potential's quench, last relaxed in r²SCAN+rVV10 by our DFT code.", "cubic_cell_side_angstrom": 10.651, "positions_angstrom": {"Al": [[0.56, 8.83, 4.95], [7.7, 9.51, 8.2], [2.62, 8.99, 2.92], [1.06, 3.79, 4.35], [7.88, 9.08, 0.58], [8.44, 1.79, 6.62], [4.56, 1.63, 2.42], [5.69, 3.49, 6.42], [6.2, 6.33, 10.55], [5.94, 9.53, 3.54]], "N": [[1.96, 9.91, 4.31], [8.16, 1.29, 3.07], [6.53, 8.63, 7.02], [2.78, 1.35, 2.56], [2.87, 7.19, 2.7], [3.83, 9.9, 0.02], [4.87, 7.37, 0.67], [2.44, 5.12, 4.66], [10.61, 1.11, 1.91], [7.39, 9.89, 4.58], [5.56, 5.87, 2.8], [9.76, 3.68, 3.48], [10.4, 6.98, 9.26], [1.09, 4.9, 2.47], [7.91, 5.62, 4.52], [0.97, 8.35, 6.83], [3.12, 1.46, 5.55], [7.24, 10.03, 9.88], [3.81, 7.12, 6.17], [1.58, 3.12, 0.48], [9.84, 4.86, 5.9], [7.49, 2.91, 5.19], [9.16, 3.44, 1.15], [1.63, 0.79, 10.49], [5.7, 3.03, 2.89], [3.8, 4.8, 1.47], [6.52, 4.59, 0.63], [10.02, 9.67, 3.65], [3.88, 3.96, 6.72], [8.45, 4.95, 9.56]], "O": [[1.3, 9.05, 9.4], [6.53, 9.18, 1.78], [8.87, 7.85, 5.6], [3.81, 2.21, 10.36], [9.67, 6.02, 1.16], [6.27, 7.7, 4.55], [1.45, 9.45, 1.5], [5.45, 0.88, 1.12], [3.67, 8.97, 7.73], [1.25, 3.37, 6.25], [9.33, 0.75, 5.58], [7.7, 0.73, 7.81], [9.38, 9.19, 8.13], [5.43, 5.2, 5.36], [5.44, 1.0, 9.03], [7.83, 7.35, 10.61], [9.51, 9.35, 1.0], [0.64, 4.59, 8.42], [0.67, 7.23, 4.15], [8.01, 6.23, 7.27], [9.59, 2.74, 7.5], [5.59, 1.7, 6.38], [7.58, 2.27, 10.06], [5.47, 0.85, 3.93], [2.31, 2.23, 8.22], [4.75, 9.76, 5.47], [1.74, 5.68, 10.62], [2.32, 6.62, 8.33], [6.02, 6.08, 8.86], [0.96, 2.06, 4.2], [4.36, 9.36, 2.63], [6.84, 3.84, 7.65]], "Si": [[2.73, 2.74, 6.71], [1.12, 5.96, 9.16], [8.68, 4.11, 4.73], [4.67, 0.75, 5.53], [6.3, 6.07, 4.25], [3.74, 5.4, 5.77], [1.51, 1.61, 1.38], [7.37, 8.55, 5.55], [10.49, 10.01, 2.07], [4.96, 9.01, 1.06], [7.27, 5.23, 8.31], [2.11, 0.94, 4.19], [8.8, 6.23, 5.88], [2.08, 9.84, 10.55], [7.88, 3.75, 0.03], [2.16, 4.59, 1.08], [9.4, 2.22, 2.36], [1.77, 6.23, 3.55], [6.81, 2.11, 3.78], [4.84, 8.52, 6.66], [8.82, 0.05, 4.23], [0.12, 8.47, 8.35], [2.28, 2.2, 9.82], [7.05, 0.95, 9.32], [4.61, 0.79, 10.4], [9.15, 6.37, 10.27], [4.17, 6.46, 1.93], [10.6, 3.9, 7.14], [10.05, 4.67, 1.99], [5.46, 4.38, 1.92], [2.56, 7.81, 7.23]]}}, "density": {"method": "The volume that VASP's r²SCAN+rVV10 gave after the learned potential's quench.", "known_error": "It was 4% from the measured density (root mean square) in 45 oxide glasses and dense films.", "g_per_cm3": 2.85}, "thermal_conductivity": {"method": "Calculated by the harmonic theory of Allen and Feldman, in r²SCAN+rVV10 without spin, by our plane-wave PAW DFT code. That relaxed the cell's atoms again at its volume, to 0.003 eV/Å, and found its force constants by perturbation theory, at 500 eV and Γ. They were interpolated to 4×4×4 wavevectors, with the long-ranged forces of the Born charges. A mode's diffusivity sums its couplings to the others by the heat flux, and we gave that sum's delta function a Gaussian's standard deviation of 1.6 meV, which is four spacings of the lower half of the modes. The modes have Bose–Einstein statistics, and the structure is frozen at every temperature. Anharmonicity, the long free paths of sound waves, any electrons' heat and a film's interfaces are left out.", "known_error": "It usually reads low, and it failed its check on films. For about 55 bulk oxide glasses at room temperature, it gave a median 0.8 of the measured value, and 0.65 to 1.1 for eight in ten. About a quarter of those were measured as diffusivities, which we multiplied by our own heat capacities. For 19 oxide and nitride films the median was 0.8 too, but that range was 0.5 to 1.6, and it predicted the changes between one laboratory's films no better than assuming none. In–Zn and In–Ga–Zn oxides read 0.45 to 0.75, and no oxide of Hf or Zr could be checked. Other temperatures are nearly unchecked, and the cold values can be much lower still, as Si₃N₄'s was at 100 K.", "at_300_k_w_per_m_k": 1.19, "along_x_y_and_z_at_300_k_w_per_m_k": [1.28, 1.21, 1.07], "by_temperature_w_per_m_k": {"100 K": 0.47, "150 K": 0.732, "200 K": 0.929, "250 K": 1.08, "300 K": 1.19, "400 K": 1.34, "500 K": 1.43, "600 K": 1.49}}, "dielectric_response": {"method": "Perturbation theory in r²SCAN+rVV10 by our DFT code, on a shifted 2×2×2 mesh, with the ions' part from the harmonic modes at Γ. One soft mode can dominate that part in a cell.", "known_error": "These weren't themselves checked against measurements. In 356 oxide cells both constants were a median 2% above those of a method in VASP, whose static constant erred by about 25% against measured oxides. That one was 1.6 to 1.8 times too high for five of nine films with much La or Zr, and only 0.4 to 0.6 of the four highest measured constants, those of Nb₂O₅, SrTa₂O₆, LaLuO₃ and a bismuth borate.", "electronic_dielectric_constant": 3.21, "static_dielectric_constant": 7.04, "mean_born_charges_e": {"Al": 2.85, "N": -2.22, "O": -1.9, "Si": 3.19}}, "run_times": ["r²SCAN+rVV10 relaxation, perturbation theory with a field and Allen–Feldman sums in our DFT code (103 atoms): 408 s on 16 vCPUs (AMD EPYC)."]}